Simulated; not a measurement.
{"formula": "CsYUSe5", "space_group": "Cmcm", "property": "electric field gradients and quadrupole couplings", "method": {"name": "r²SCAN+rVV10", "program": "dft", "known_error": "In our tests on 74 crystals, none a known magnet or with a U, 83 quadrupole couplings lay typically 10% from the measured ones, but small ones can be far off, and in four salts with nearly degenerate d orbitals Fe's Mössbauer splittings were mostly 1.6 to 3 times too large."}, "notes": ["The gradients are for atoms at rest. Vzz is the tensor's principal value of largest size. A coupling is the size of eQVzz/h, for the isotope's tabulated quadrupole moment Q (Stone, IAEA, INDC(NDS)-0833, 2021). A site's number counts its element's sites in the structure's order.", "Spin–orbit coupling is left out, which can move the gradients at and beside U. In our tests it moved some heavy elements' by next to nothing, and Bi's in Bi₂Se₃ by over half.", "The gradients are those of the magnetic state, whose order, uneven filling of the orbitals or slight distortion can give a site a gradient or an asymmetry that the structure's symmetry forbids. Where it makes a site's atoms differ, the largest is given. An NQR line leaves out the hyperfine field of that order, which would split it.", "The remaining notes are on the crystal's structure and ground state.", "A partly filled 5f shell has several states in r²SCAN, and a calculation can end in one that is up to 0.1 eV per atom above the lowest, with another gap and another ranking of the magnetic orders.", "The ground state's moments on uranium are the spins alone, without the orbital moments that spin–orbit coupling brings. The real moments on uranium, and their order, may be quite different, or they may vanish.", "r²SCAN puts the filled 5f levels of uranium too high and the empty ones too low, so the real gap may be much wider than r²SCAN's.", "r²SCAN+rVV10 can choose the wrong magnetic order, or give one to a crystal that really has none."], "caution": "Some of these results are doubtful; see the notes after them.", "values": {"sites": {"Cs": {"Vzz_1e21_V_per_m2": 5.02, "asymmetry": 0.75, "Vzz_axis": "along a", "isotope": "133Cs", "quadrupole_coupling_size_MHz": 0.416, "highest_NQR_line_MHz": 0.084}, "Y": {"Vzz_1e21_V_per_m2": 4.15, "asymmetry": 0.31}, "U": {"Vzz_1e21_V_per_m2": null}, "Se1": {"Vzz_1e21_V_per_m2": 2.62, "asymmetry": 0.9}, "Se2": {"Vzz_1e21_V_per_m2": 51.9, "asymmetry": 0.04}, "Se3": {"Vzz_1e21_V_per_m2": 4.47, "asymmetry": 0.48}}}, "structure": {"cell": {"a": 4.111, "b": 21.41, "c": 11.085}, "sites": [["Cs", "4c", 0, 0.1591, 0.25], ["Y", "4a", 0, 0, 0], ["U", "4c", 0, 0.3784, 0.25], ["Se", "4c", 0, 0.9751, 0.25], ["Se", "8f", 0, 0.2036, 0.6433], ["Se", "8f", 0, 0.4084, 0.5107]], "relaxed_in": "r²SCAN+rVV10", "starting_structure": "a calculated one, made by putting other elements into a structure from the Materials Project or the Crystallography Open Database and relaxing it with the learned potential PET-OMat"}, "ground_state": {"method": "r²SCAN+rVV10", "program": "dft", "energy_above_hull_meV_per_atom": 0, "magnetic_order": "antiferromagnetic"}, "notes_on_the_results": {"notes": ["In 10²¹ V/m², Vzz comes out as −19.2 (asymmetry 0.07) at U. That isn't given as a value, since the f shell may be partly filled, and this calculation can't be relied on for which of its orbitals are filled.", "Where the asymmetry is near 1, Vzz's sign and axis say little."]}, "run_times": {"this_property": ["r²SCAN+rVV10 single point with electric field gradients (32 atoms, 40 k-points, spin-polarised): 31 min on 16 vCPUs (Intel Xeon)."]}}